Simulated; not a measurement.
{"formula": "ZnCrTiS4", "space_group": "Imma", "property": "lattice thermal conductivity", "of": {"temperature_K": 300}, "method": {"name": "the phonons' Boltzmann equation with three-phonon, four-phonon and isotope scattering but none by electrons or spins, and wave-like tunnelling between branches, on forces from r²SCAN", "program": "The DFT code, phono3py 4.13 and FourPhonon 1.3, with our own scripts for the force constants", "known_error": "In our test of r²SCAN near 300 K on 44 crystals that are bonded in three dimensions, it lay typically 13% above single crystals' measured values and 50% above polycrystals', and one in ten was off by a factor of 2. None of those was a metal or a magnet, or held hydrogen."}, "notes": ["The conductivity is a mean over directions, for the perfect lattice as it is at 0 K, whether or not that survives to this temperature.", "The force constants were fitted to the forces in 50 randomly displaced supercells, without the long-range forces of Born charges, which need a gap.", "In r²SCAN the crystal has no gap, or one of under 0.1 eV. Heat that electrons carry, which is most of a good metal's, is left out, and so is their scattering of phonons. In our test, InAs, InSb and black phosphorus, whose calculated gaps are under 0.1 eV, came within 13% of their measured conductivities. Cu, TiC and θ-TaN came within 15% of the lattice's part in published calculations that have that scattering, but W was 4 times as high. Al was about 2 to 3.5 times as high as published even without it. TiN, HfN, TaC and NbC, which were checked for their high values, were 4 to 9 times as high as published lattice parts.", "The strongest bonds set the cubic forces' share, which says little of a loosely held atom.", "The carriers' medians are weighted by the heat that each mode carries, and that of the free path needn't be the product of the other two. These medians follow whichever modes still carry the heat, so more scattering can raise them.", "Branches are counted from the lowest at each wavevector.", "The phonons' mesh has 630 wavevectors, and a listed mode's share of the heat is that of all its equivalent wavevectors together. The modes nearest Γ also stand for the longer waves that the mesh misses, so their shares, and those of the lowest frequencies, depend on the mesh.", "Tunnelling between branches is in the conductivity, and is left out of the shares of the heat and of the medians.", "The crystal is taken as perfectly ordered, and any mixing of its elements on one kind of site, as in a solid solution, would usually lower the conductivity, and greatly if their masses differ widely.", "An element's sites are numbered in the order in which the structure lists them.", "The heat capacity and the diffusivity too are the vibrations' alone.", "The supercells' electrons are smeared by 0.2 eV, which weakens any anomaly that comes from the Fermi surface.", "Wavevectors q are in the reciprocal axes of the conventional cell.", "The remaining notes are on the crystal's structure and ground state.", "r²SCAN can choose the wrong magnetic order, or give one to a crystal that really has none."], "caution": "Some of these results are doubtful; see the notes after them.", "values": {"conductivity_W_per_m_K": 11, "conductivity_by_axis_W_per_m_K": {"a": 11, "b": 12, "c": 12}, "isotopically_pure_conductivity_W_per_m_K": 12, "conductivity_in_100_nm_grains_W_per_m_K": 5.1, "conductivity_by_axis_within_one_100_nm_grain_W_per_m_K": {"a": 4.9, "b": 5.5, "c": 4.8}, "frequency_below_which_heat_is_carried_in_100_nm_grains_cm-1": {"50%": 75, "90%": 176}, "percent_of_heat_by_the_lowest_three_branches_in_100_nm_grains": 69, "lattice_thermal_diffusivity_mm2_per_s": 5.7, "isochoric_heat_capacity_MJ_per_m3_K": 2.01, "heat_carriers": {"median_free_path_nm": 160, "median_speed_km_per_s": 3.2, "median_lifetime_ps": 45, "percent_of_heat_capacity_that_carries_half_the_heat": 0.46}, "frequency_below_which_heat_is_carried_cm-1": {"50%": 51, "90%": 135}, "percent_of_heat_by_frequency_cm-1": {"0 to 40": 33, "40 to 60": 29, "60 to 80": 15, "80 to 100": 9, "100 to 120": 2, "120 to 140": 3, "140 to 160": 3, "160 to 180": 2, "over 180": 4}, "percent_of_heat_by_branch": {"1": 24, "2": 32, "3": 29, "4": 1, "5": 0, "6": 0, "7 to 42": 13}, "modes_that_carry_the_most_heat": [{"branch": 3, "at": "q = (0, 1/7, 0)", "equivalent_wavevectors": 2, "frequency_cm-1": 42, "speed_km_per_s": 6.2, "lifetime_ps": 98, "percent_of_heat": 3.5}, {"branch": 3, "at": "q = (1/9, 0, 0)", "equivalent_wavevectors": 2, "frequency_cm-1": 32, "speed_km_per_s": 6.0, "lifetime_ps": 140, "percent_of_heat": 3.3}, {"branch": 3, "at": "q = (1/9, 0, 1/5)", "equivalent_wavevectors": 4, "frequency_cm-1": 51, "speed_km_per_s": 6.0, "lifetime_ps": 63, "percent_of_heat": 3.2}, {"branch": 3, "at": "q = (0, 0, 1/5)", "equivalent_wavevectors": 2, "frequency_cm-1": 38, "speed_km_per_s": 5.7, "lifetime_ps": 95, "percent_of_heat": 2.9}, {"branch": 3, "at": "q = (0, 1/7, 1/5)", "equivalent_wavevectors": 4, "frequency_cm-1": 59, "speed_km_per_s": 6.2, "lifetime_ps": 49, "percent_of_heat": 2.8}, {"branch": 3, "at": "q = (1/9, 1/7, 1/5)", "equivalent_wavevectors": 8, "frequency_cm-1": 65, "speed_km_per_s": 5.8, "lifetime_ps": 32, "percent_of_heat": 2.8}, {"branch": 2, "at": "q = (1/9, 1/7, 1/5)", "equivalent_wavevectors": 8, "frequency_cm-1": 37, "speed_km_per_s": 3.4, "lifetime_ps": 92, "percent_of_heat": 2.8}, {"branch": 2, "at": "q = (0, 0, 1/5)", "equivalent_wavevectors": 2, "frequency_cm-1": 23, "speed_km_per_s": 3.4, "lifetime_ps": 230, "percent_of_heat": 2.4}], "heat_capacity_weighted_anharmonic_linewidth_percent_of_frequency": 1.2, "cubic_forces_at_classical_thermal_displacements_percent_of_harmonic": 19, "four_phonon_percent_of_heat_carrying_phonons_scattering": 7, "tunnelling_percent_of_conductivity": 2}, "structure": {"cell": {"a": 7.081, "b": 7.216, "c": 10.08}, "sites": [["Zn", "4e", 0, 0.25, 0.6279], ["Cr", "4a", 0, 0, 0], ["Ti", "4c", 0.25, 0.25, 0.25], ["S", "8h", 0, 0.012, 0.2405], ["S", "8i", 0.2301, 0.25, 0.0049]], "relaxed_in": "r²SCAN", "starting_structure": "a calculated one from the Alexandria database"}, "ground_state": {"method": "r²SCAN", "program": "dft", "energy_above_hull_meV_per_atom": 35, "magnetic_order": "antiferromagnetic", "kind_of_order_is_decided_in_this_method": false}, "notes_on_the_results": {"notes": ["The forces are those of the antiferromagnetic state that was calculated, at 0 K. Its spins then have less symmetry than the crystal, so the fit averages the force constants over their domains, and misses the harmonic forces by 3.9%. Heat that the spins carry is left out, and so is their scattering of phonons. That scattering would lower the lattice's part, above all where the spins are disordered.", "The conductivity would be 7% higher without four-phonon scattering, and unchanged in the relaxation-time approximation.", "Our own correction for the longest sound waves, which phono3py's mesh samples poorly, gives 17% of the conductivity.", "The grains' walls are taken to scatter every phonon. The conductivity in grains includes 0.25 W/(m K) of tunnelling, which was calculated again with the walls' scattering added to the modes' widths. The values by axis within one grain include tunnelling.", "By the fitted force constants, the lowest optical mode at Γ is 104 cm⁻¹, with 43% of its kinetic energy on Zn, 33% on Ti and 24% on S (16% on S1); and the lowest mode of the waves that double the cell, at q = (1/2, 0, 1/2), is 72 cm⁻¹, moving the atoms mostly along b, with 42% of its kinetic energy on S (24% on S2 and 19% on S1), 23% on Cr, 18% on Zn and 17% on Ti. A mode can be low because its atoms are heavy, so these shares needn't show which atom is held most loosely.", "A separate calculation of its harmonic spectrum, by frozen waves, found no imaginary mode at its own wavevectors.", "The remaining notes are on the crystal's structure and ground state.", "The magnetic order is undecided, since the lowest states are too close to rank with confidence.", "In its magnetic order, a distortion strains the crystal by up to 0.3% and shifts atoms by up to 0.04 Å, which is averaged out in the structure that is given.", "Calculated moments can open a gap as narrow as this crystal's in one that is really a metal, as r²SCAN's do in TaSe₂, though a real gap may also be wider."]}, "run_times": {"this_property": ["Drawing of randomly displaced supercells: 2 s on 4 vCPUs (Intel Xeon).", "r²SCAN single point, 54 runs (spin-polarised): from 85 s (84 atoms, 2×2×2 k-mesh) to 14 min (140 atoms, 16 k-points) on 16 vCPUs, summing to 4.0 h.", "phono3py and FourPhonon, phonon Boltzmann transport with three-phonon scattering and randomly sampled four-phonon processes, after a fit of force constants to given forces (14 atoms, 630 three-phonon q-points): 4.5 min on 16 vCPUs (AMD EPYC).", "Together these used 65 vCPU-hours."]}}